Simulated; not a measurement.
{"formula": "ZrSnSe4", "space_group": "Imm2", "property": "orbital make-up of the electronic states", "method": {"name": "r²SCAN+rVV10, with Löwdin's projections of the states", "program": "our DFT code", "known_error": "In our tests on 61 crystals, our DFT code and VASP agreed within 0.05 eV on a centre and 1 point on a share nine times in ten, but another choice of orbitals often changes a share by 10 to 60% of itself, and typically moves a centre by 0.1 eV, or by 0.3 for an early metal's d and 0.7 for a metal's p."}, "notes": ["Our DFT code projects the states on free atoms' orbitals, made orthogonal by Löwdin's method, and our own script averages over energy, so counts and shares are approximate.", "A shell's centre is the mean energy of the middle 80% of its filled states, over all its element's atoms, and its marks are the means around their 10% and 90% points. Its count includes its share of the bonds, so a formally empty shell has one too.", "Energies are from the valence-band top, and states are counted down to −17 eV. A shell may have gaps between its marks, so its centre is a mean and needn't be a level. Weight in a distant band can pull a mark far out, and the centre too.", "The shares of the highest filled and the lowest empty state are means over any states that are degenerate with them. Those within 0.3 eV can differ, since a flatter band nearby can outweigh that state.", "The rest of the states lies in shells that aren't named, such as most elements' outer s, or in no orbital, as between the atoms. Most metals' empty p shells aren't projected on, so their neighbours' counts and shares take in part of that weight.", "These states are calculated without spin–orbit coupling, which would split Se 4p and Sn 5p."], "caution": "The crystal's structure or ground state is in some doubt; see the notes after the results.", "structure": {"cell": {"a": 3.801, "b": 5.611, "c": 14.906}, "sites": [["Zr", "2a", 0, 0, 0], ["Sn", "2a", 0, 0, 0.317], ["Se", "2b", 0, 0.5, 0.3698], ["Se", "2b", 0, 0.5, 0.946], ["Se", "4d", 0, 0.2901, 0.6108]], "relaxed_in": "r²SCAN+rVV10", "starting_structure": "a calculated one, made by putting other elements into a structure from the Materials Project or the Crystallography Open Database and relaxing it with the learned potential PET-OMat"}, "values": {"filled_shells": {"Zr 4d": {"electrons_per_atom": 2.8, "centre_eV": null, "lower_mark_eV": null, "upper_mark_eV": -1.2}, "Sn 5s": {"electrons_per_atom": 1.8, "centre_eV": -5.55, "lower_mark_eV": -9.0, "upper_mark_eV": -0.8}, "Sn 5p": {"electrons_per_atom": 1.8, "centre_eV": null, "lower_mark_eV": null, "upper_mark_eV": -0.8}, "Se 4p": {"electrons_per_atom": 4.4, "centre_eV": -3.09, "lower_mark_eV": -5.6, "upper_mark_eV": -1.1}}, "shares_within_0.3_eV_of_the_valence_band_top_percent": {"Se 4p": 66, "Sn 5s": 17, "Sn 5p": 12, "Zr 4d": 3, "the rest": 3}, "shares_within_0.3_eV_of_the_conduction_band_bottom_percent": {"Se 4p": 79, "Zr 4d": 6, "Sn 5p": 6, "the rest": 9}, "shares_of_the_highest_filled_state_percent": {"Se 4p": 69, "Sn 5s": 19, "Sn 5p": 9, "Zr 4d": 1, "the rest": 2}, "shares_of_the_lowest_empty_state_percent": {"Se 4p": 78, "Sn 5p": 6, "Zr 4d": 5, "Sn 5s": 1, "the rest": 9}}, "ground_state": {"method": "r²SCAN+rVV10", "program": "our DFT code", "energy_above_hull_meV_per_atom": 58, "magnetic_order": "none"}, "notes_on_the_results": {"notes": ["Part of Zr 4d lies far down, among the s bands, which pull its lower mark down to −9.5 eV, and can pull its centre too, which comes out at −3.14 eV, so neither is given as a value.", "Part of Sn 5p lies far down, among the s bands, which pull its lower mark down to −12.3 eV, and can pull its centre too, which comes out at −3.69 eV, so neither is given as a value.", "The remaining notes are on the crystal's structure and ground state.", "In r²SCAN+rVV10, a gap as narrow as this crystal's is often half the real one, or less."]}, "run_times": {"this_property": ["Our DFT code, r²SCAN+rVV10 single point with density of states (6 atoms, 8×8×8 k-mesh, 15×15×15 k-mesh for the density of states): 44 s on 16 vCPUs (AMD EPYC)."]}}